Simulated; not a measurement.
{"material": "amorphous Co₄₉Fe₃₃Nb₁₈", "nominal_atomic_percent": {"Co": 49.0, "Fe": 33.0, "Nb": 18.0}, "how_its_cells_were_made": "The learned potential PET-OMat-S 1.0 cooled 4 melts of about 100 atoms (starting temperature 1700 to 1900 K) at 14 to 120 K/ps, with its pressure corrected to DFT's, to 45% of their starting temperature, and then to 300 K in a few ps. VASP, in r²SCAN at one k-point, with collinear spin from a ferromagnetic start, then relaxed each glass's atoms and volume at 0 K. So fast a quench leaves more disorder than a real glass has, and the composition may really crystallise or unmix.", "cell": "Number 1 of 4. One cell's values scatter about the glass's.", "atoms_in_the_cell": {"Co": 48, "Fe": 32, "Nb": 18}, "structure": {"method": "A learned potential's quench, relaxed in r²SCAN by VASP.", "cubic_cell_side_angstrom": 10.719, "positions_angstrom": {"Co": [[3.83, 3.8, 9.74], [7.48, 7.23, 10.34], [8.37, 1.97, 7.56], [5.4, 7.84, 9.49], [1.7, 4.85, 8.84], [7.18, 0.27, 9.11], [9.98, 3.24, 6.31], [6.94, 3.53, 1.36], [9.65, 7.24, 0.48], [4.59, 0.91, 1.97], [8.21, 9.19, 5.33], [0.12, 5.3, 0.06], [7.58, 5.87, 1.57], [1.03, 2.24, 4.98], [9.23, 0.98, 5.19], [3.16, 8.4, 8.43], [6.62, 6.03, 8.39], [9.1, 6.47, 8.79], [9.84, 8.17, 7.23], [8.95, 5.09, 5.25], [9.89, 3.26, 3.94], [1.63, 3.31, 0.25], [4.34, 6.44, 5.16], [6.25, 3.79, 8.61], [8.17, 1.96, 3.05], [3.0, 2.1, 6.3], [1.37, 3.01, 2.91], [3.59, 6.36, 2.18], [4.53, 0.3, 5.91], [5.56, 5.37, 2.93], [10.01, 8.37, 3.08], [5.03, 7.23, 7.16], [4.73, 7.87, 3.56], [2.54, 5.51, 0.21], [9.25, 10.39, 7.27], [10.46, 0.87, 3.1], [4.01, 10.11, 3.82], [9.55, 0.7, 9.33], [7.97, 6.78, 6.49], [8.38, 10.3, 2.93], [5.69, 7.63, 1.29], [5.12, 9.71, 7.79], [0.95, 1.1, 10.1], [8.04, 8.17, 1.91], [9.04, 1.06, 0.81], [3.53, 8.74, 5.95], [0.58, 9.81, 8.69], [1.37, 9.5, 2.79]], "Fe": [[6.83, 0.95, 1.39], [8.32, 4.44, 7.63], [3.47, 9.02, 1.88], [1.46, 3.83, 6.72], [1.26, 7.48, 1.33], [6.03, 9.6, 2.5], [3.47, 7.64, 0.06], [5.8, 2.97, 3.46], [9.25, 8.93, 9.45], [7.82, 2.5, 9.88], [3.71, 6.17, 8.9], [0.7, 4.98, 4.75], [10.62, 5.69, 7.16], [2.25, 2.53, 8.55], [7.44, 9.56, 0.22], [3.28, 1.48, 10.44], [6.98, 0.32, 6.54], [5.51, 2.33, 10.7], [1.54, 5.16, 2.31], [8.35, 4.87, 10.33], [3.65, 1.78, 3.98], [10.07, 7.17, 5.16], [2.11, 9.7, 10.59], [2.36, 6.39, 6.65], [0.39, 1.26, 7.25], [7.83, 4.37, 3.35], [5.85, 8.95, 5.45], [7.73, 2.77, 5.37], [5.38, 2.52, 5.81], [10.44, 9.66, 4.9], [1.27, 8.61, 6.67], [6.35, 0.67, 4.18]], "Nb": [[5.48, 5.36, 0.09], [3.34, 4.33, 4.44], [7.24, 7.14, 3.92], [1.94, 10.68, 5.06], [2.76, 0.06, 8.05], [7.29, 8.65, 7.97], [4.84, 10.13, 10.4], [2.01, 0.93, 1.88], [4.01, 4.35, 7.23], [6.28, 4.95, 5.65], [10.38, 9.74, 0.88], [3.75, 3.49, 1.71], [9.95, 5.92, 2.71], [0.96, 7.33, 9.31], [5.12, 1.63, 8.25], [1.9, 7.45, 4.09], [9.97, 3.19, 1.37], [10.36, 3.31, 9.05]]}}, "density": {"method": "The volume that VASP's r²SCAN gave after the learned potential's quench.", "known_error": "Against 31 measured amorphous metals it was 3% high on average, and its root-mean-square error in a change was 9%.", "g_per_cm3": 8.48}}